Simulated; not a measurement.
{"formula": "Ca3Mg7Sn4", "space_group": "C2/m", "property": "relaxed structure and formation energy", "method": {"name": "r²SCAN", "program": "dft", "known_error": "On alloys and other crystals with few anions or none in our tests, it missed measured formation enthalpies by 0.05 eV per atom and volumes by 1.5% on average. Its competing phases and elements may have used any of our builds. Put on one zero, their energies agreed within 0.13 meV per atom in nine of ten, but about one magnetic run in fifty ended in another state."}, "notes": ["A learned potential took the relaxation's first steps, and DFT finished it. No distortion of lower symmetry was looked for, except any that an order of spins or orbitals brings, so the crystal may be unstable against one.", "The values with spin–orbit coupling rest on a further run, with no atom moved. All the others leave it out.", "The hull is built from a list of measured and predicted phases of these elements, in the same method. Most of those were relaxed by a learned potential and then loosely by DFT, which in a few left the potential's cell as it was.", "The states at the Fermi level are averaged over about 0.1 eV.", "A label such as Ca1 counts that element's sites, in the structure's order.", "The formation energy is relative to fcc Ca, hcp Mg and grey Sn.", "Our list of phases has no other structure of this formula, so none was compared.", "r²SCAN puts grey tin, the reference for Sn, about 0.1 eV per atom too far below white tin, the metal (against the real difference in Mehl et al., arXiv:2010.07168). So a metal's formation energy can be about 0.1 eV too high for each Sn atom, as our fit to measured intermetallics also finds, with a wide scatter. That changes its energy above the hull only where elemental Sn is a competing phase."], "structure": {"cell": {"a": 17.497, "b": 4.621, "c": 10.842, "beta": 124.5}, "sites": [["Ca", "2a", 0, 0, 0], ["Ca", "4i", 0.3042, 0, 0.2972], ["Mg", "2c", 0, 0, 0.5], ["Mg", "4i", 0.163, 0, 0.4329], ["Mg", "4i", 0.3195, 0, 0.9801], ["Mg", "4i", 0.4889, 0, 0.6899], ["Sn", "4i", 0.1171, 0, 0.8314], ["Sn", "4i", 0.344, 0, 0.7392]], "relaxed_in": "r²SCAN", "before_relaxation": {"source": "a calculated one from the Alexandria database", "space_group": "C2/m", "cell": {"a": 17.538, "b": 4.631, "c": 10.904, "beta": 124.27}, "sites": [["Ca", "2a", 0, 0, 0], ["Ca", "4i", 0.3054, 0, 0.2985], ["Mg", "2c", 0, 0, 0.5], ["Mg", "4i", 0.1627, 0, 0.4347], ["Mg", "4i", 0.3182, 0, 0.9794], ["Mg", "4i", 0.4884, 0, 0.6891], ["Sn", "4i", 0.1164, 0, 0.8314], ["Sn", "4i", 0.3438, 0, 0.7398]]}}, "values": {"formation_energy_eV_per_atom": -0.422, "energy_above_hull_meV_per_atom": 52, "cohesive_energy_eV_per_atom": 2.66, "band_gap_eV": 0.0, "states_at_fermi_level_per_eV_per_atom": 0.31, "unenhanced_sommerfeld_coefficient_mJ_per_K2_per_mol_of_atoms": 0.73, "density_g_per_cm3": 3.52, "volume_Å3_per_atom": 25.8, "magnetic_order": "none", "formation_energy_with_spin_orbit_eV_per_atom": -0.423, "band_gap_with_spin_orbit_eV": 0.0, "states_at_fermi_level_with_spin_orbit_per_eV_per_atom": 0.31, "dimensions_of_bonding": 3, "is_polar": false, "nearest_neighbours_Å": {"Mg–Sn": 2.86, "Ca–Sn": 3.33}, "neighbours": {"Ca1": "6 Sn (2 at 3.43 and 4 at 3.47 Å) and 10 Mg (4 at 3.82, 2 at 3.87 and 4 at 3.99 Å)", "Ca2": "4 Sn (2 at 3.33 and 2 at 3.37 Å) and 10 Mg at 3.42 to 3.66 Å", "Mg1": "2 Sn at 2.96 Å, 6 Mg (4 at 3.17 and 2 at 3.32 Å) and 4 Ca at 3.66 Å", "Mg2": "3 Sn (2 at 2.93 and 1 at 3.02 Å), 5 Mg (2 at 3.19, 1 at 3.32 and 2 at 3.42 Å) and 4 Ca (2 at 3.51, 1 at 3.52 and 1 at 3.87 Å)", "Mg3": "4 Sn (2 at 2.86, 1 at 2.88 and 1 at 2.94 Å), 3 Mg (1 at 3.23 and 2 at 3.55 Å) and 5 Ca (2 at 3.42, 1 at 3.60 and 2 at 3.82 Å)", "Mg4": "3 Sn (1 at 2.87 and 2 at 2.97 Å), 5 Mg (2 at 3.17, 2 at 3.19 and 1 at 3.23 Å) and 4 Ca (1 at 3.54, 1 at 3.60 and 2 at 3.99 Å)", "Sn1": "6 Mg at 2.86 to 2.97 Å and 3 Ca (2 at 3.37 and 1 at 3.43 Å)", "Sn2": "5 Mg at 2.87 to 3.02 Å and 4 Ca (2 at 3.33 and 2 at 3.47 Å)"}, "lowest_mixture_of_other_formulas": [{"formula": "CaMgSn", "space_group": "Pnma", "share_of_atoms": 0.643, "formation_energy_eV_per_atom": -0.65, "structure_is_from": "the Materials Project"}, {"formula": "Mg2Sn", "space_group": "Fm-3m", "share_of_atoms": 0.214, "formation_energy_eV_per_atom": -0.26, "structure_is_from": "the Materials Project"}, {"formula": "Mg", "share_of_atoms": 0.143}], "energy_above_that_mixture_meV_per_atom": 52}, "notes_on_the_results": {"notes": ["The relaxed crystal is itself among the listed phases, one from Alexandria.", "No moments survive from a start with parallel spins."]}, "run_times": {"relaxation_and_ground_state": ["The learned potential PET-MAD, first guess at the structure, which DFT may not use (14 atoms): 13 s on 4 vCPUs (Intel Xeon).", "r²SCAN single point, 4 runs (14 atoms): from 19 s (96 k-points, light settings) to 58 s (288 k-points) on 4 vCPUs, summing to 2.4 min.", "r²SCAN relaxation (14 atoms, 120 k-points, 4 steps): 11 s on 16 vCPUs (AMD EPYC).", "r²SCAN single point with band energies (14 atoms, 135 k-points, bands at 178 k-points): 21 s on 16 vCPUs (AMD EPYC).", "r²SCAN single point with density of states (14 atoms, 81 k-points, 648-point k-mesh for the density of states): 9 s on 16 vCPUs (AMD EPYC).", "r²SCAN+SOC single point with density of states (14 atoms, 81 k-points, 648-point k-mesh for the density of states): 45 s on 16 vCPUs (AMD EPYC).", "Together these used 33 vCPU-minutes."]}}